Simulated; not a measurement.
{"formula": "Pb(HF2)2", "space_group": "Fddd", "property": "refractive index and optical absorption", "method": {"name": "r²SCAN by independent particles, moved to HSE06's gap, without excitons, local fields, phonons or spin–orbit coupling", "program": "dft", "known_error": "In our tests on 54 crystals with direct gaps over 1.2 eV, it missed the refractive index measured below the gap by 3% on average, while Abbe numbers were about a quarter too high, and absorption near the edge was often only half the measured."}, "notes": ["If p, d or f levels of Pb form a band edge, spin–orbit coupling mixes them, which can shrink the spread between polarisations.", "The onsets share the error of HSE06's gap. In our tests on ten halides of Tl or Pb, HSE06 without spin–orbit coupling missed the measured gap by 0.3 eV on average, either way.", "In our tests on five halides of Tl or Pb, HSE06's gap with the coupling was 0.4 to 1.0 eV narrower than the measured one.", "The remaining notes are on the crystal's structure and ground state.", "Without spin–orbit coupling, the gap in r²SCAN of a halide of Tl or Pb is typically about 10% too narrow.", "With spin–orbit coupling a gap in r²SCAN is usually too narrow, so it needn't be nearer the real one than the gap without."], "caution": "Some of these results are doubtful; see the notes after them.", "values": {"refractive_index_at_long_wavelengths": 1.58, "electronic_permittivity": 2.49, "refractive_index_at_589_nm": 1.59, "refractive_index_at_589_nm_by_polarisation": {"along a": 1.61, "along b": 1.6, "along c": 1.57}, "birefringence_at_long_wavelengths": 0.045, "birefringence_at_589_nm": 0.045, "abbe_number": 48, "onset_of_direct_absorption_at_1_per_μm_eV": 6.87, "onset_above_band_gap_eV": 0.17, "onset_of_direct_absorption_at_10_per_μm_eV": 7.05, "direct_absorption_at_589_nm_per_μm": 0, "efficiency_of_an_ideal_solar_cell_0.5_μm_thick_by_direct_absorption_percent": 0.0}, "structure": {"origin_choice": 2, "cell": {"a": 5.745, "b": 10.953, "c": 11.526}, "sites": [["Pb", "8a", 0.125, 0.125, 0.125], ["H", "16g", 0.125, 0.125, 0.5017], ["F", "32h", 0.0269, 0.3084, 0.9965]], "relaxed_in": "r²SCAN", "starting_structure": "a calculated one, made by putting other elements into a structure from the Materials Project or the Crystallography Open Database and relaxing it with the learned potential PET-OMat"}, "ground_state": {"method": "r²SCAN", "program": "dft", "energy_above_hull_meV_per_atom": 0, "magnetic_order": "none"}, "notes_on_the_results": {"notes": ["Every transition is moved up by 0.89 eV, which makes the least direct gap 6.86 eV, as in HSE06. The band gap in HSE06 is 6.70 eV, and without phonons nothing is absorbed between the two.", "The transition across r²SCAN's least direct gap, at Γ, is allowed: its Kane energy 2|p|²/m is 2.36 eV, as a mean over polarisations (0.00 along a, 0.00 along b and 7.1 along c).", "Some polarisation reaches 1 per μm at 6.86 eV, and at 7.09 eV all of them do, a spread of 0.23 eV. By axis, it is first reached at 7.09 eV along a, 6.98 eV along b and 6.86 eV along c.", "Up to 14 eV, the mean ε₂, smoothed by 0.1 eV, has peaks of 4.1 at 7.6 eV and 4.3 at 9.3 eV.", "Spin–orbit coupling, which is left out, narrows the least direct gap by 0.66 eV, and may move the onsets by as much."]}, "run_times": {"this_property": ["HSE06 single point with band energies (14 atoms, 45 k-points, bands at 7 k-points): 16 s on 16 vCPUs (AMD EPYC).", "r²SCAN single point with independent-particle optics (14 atoms, 96 k-points, 48-point k-mesh for the optics, 87 bands, k·p interpolation between the k-points): 32 s on 4 vCPUs (Intel Xeon).", "r²SCAN single point with independent-particle optics (14 atoms, 96 k-points, 1 k-point for the optics, 29 empty bands): 11 s on 4 vCPUs (Intel Xeon).", "Together these used 7.1 vCPU-minutes."]}}